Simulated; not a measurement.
{"formula": "La2Rh4Ge3P", "space_group": "P-4m2", "property": "plasma frequency and Fermi velocity", "method": {"name": "r²SCAN", "program": "The DFT code and BoltzTraP2 26.3.1", "known_error": "In our tests on 28 metals, its plasma frequencies missed the measured ones by 13% in the median and were mostly too high, most of all in the magnets Fe and FeSn, at 1.7 and 2.6 times the measured."}, "notes": ["BoltzTraP2 interpolated the bands from 288 irreducible k-points. The sums over the Fermi surface are at 300 K, without spin–orbit coupling. The plasma frequency is Drude's, unscreened. All electrons are taken to have one mean free path λ, which isn't calculated. Correlations that make electrons heavier are left out."], "values": {"plasma_frequency_eV": 3.75, "rms_fermi_velocity_1e5_m_per_s": 4.64, "resistivity_times_mean_free_path_1e-16_ohm_m2": 17.2, "lowest_plasma_frequency_eV": 2.73, "highest_plasma_frequency_eV": 4.17, "resistivity_times_mean_free_path_along_best_axis_1e-16_ohm_m2": 13.5, "resistivity_times_mean_free_path_along_worst_axis_1e-16_ohm_m2": 37.6}, "structure": {"cell": {"a": 4.303, "c": 9.873}, "sites": [["La", "2g", 0, 0.5, 0.2619], ["Rh", "1a", 0, 0, 0], ["Rh", "1b", 0.5, 0.5, 0], ["Rh", "2g", 0, 0.5, 0.6137], ["Ge", "1c", 0.5, 0.5, 0.5], ["Ge", "2g", 0, 0.5, 0.8701], ["P", "1d", 0, 0, 0.5]], "relaxed_in": "r²SCAN", "starting_structure": "a calculated one from the Alexandria database"}, "ground_state": {"method": "r²SCAN", "program": "dft", "energy_above_hull_meV_per_atom": 25, "magnetic_order": "none"}, "notes_on_the_results": {"notes": ["The plasma frequency is 4.17 eV in the ab plane and 2.73 along c, with a root mean square of 3.75. On their own k-mesh, these sums have 0.46 states per eV and atom at the Fermi level.", "The resistivity times λ is 13.5 × 10⁻¹⁶ Ω m² in the ab plane and 37.6 along c, with a harmonic mean of 17.2."]}, "run_times": {"this_property": ["r²SCAN single point with band energies (10 atoms, 256 k-points, bands at 50 k-points): 23 s on 4 vCPUs (AMD EPYC).", "r²SCAN single point with band energies, 4 runs (10 atoms, 256 k-points): from 18 s (bands at 126 k-points) to 28 s (bands at 320 k-points) on 16 vCPUs (AMD EPYC), summing to 92 s.", "BoltzTraP2, band interpolation and Boltzmann transport, 3 runs (10 atoms, 9 bands): from 5 s (50 irreducible k-points) to 6 s (288 irreducible k-points) on 4 vCPUs (AMD EPYC), summing to 16 s.", "Together these used 27 vCPU-minutes."]}}